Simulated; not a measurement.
{"formula": "Sc3InN", "space_group": "Pm-3m", "property": "dilute substitutional solute", "of": {"solute": "P"}, "method": {"name": "r²SCAN supercell, relaxed in a fixed cell and corrected for its strain", "program": "dft", "known_error": "In pure non-magnetic metals, plain r²SCAN missed 22 measured heats of solution by 0.13 eV on average and up to 0.5, 32 changes of volume by 0.6 Å³ and up to 3.8, with transition metals' the worst, and 18 bindings with a vacancy by 0.07 eV and up to 0.2, and all three heats at saturation were 0.3 to 0.7 eV too high; no compound was checked."}, "notes": ["One atom of P took the place of one of N or In or Sc in a supercell of 50 atoms that repeats every 10.0 Å, and the atoms were relaxed in the fixed cell. Each of three unlike sites was calculated.", "Only the kinds of vacancy beside the solute were calculated, and the host's commonest may be another."], "caution": "Some of these results are doubtful; see the notes after them.", "structure": {"cell": {"a": 4.455}, "sites": [["Sc", "3c", 0, 0.5, 0.5], ["In", "1a", 0, 0, 0], ["N", "1b", 0.5, 0.5, 0.5]], "relaxed_in": "r²SCAN", "starting_structure": "a measured one from the Crystallography Open Database"}, "values": {"replaces": "N", "heat_of_solution_from_its_element_eV": -2.39, "chemical_potential_of_the_replaced_atom_for_that_heat_from_its_element_eV": -4.83, "heat_of_solution_at_saturation_eV": 0.91, "change_of_volume_Å3_per_solute_atom": 24.7, "strongest_binding_with_a_neighbouring_vacancy_that_is_not_rare_at_that_chemical_potential_eV": 0.09, "that_vacancy_is_of": "N"}, "ground_state": {"method": "r²SCAN", "program": "dft", "energy_above_hull_meV_per_atom": 0, "magnetic_order": "none"}, "notes_on_the_results": {"notes": ["Its heat of solution on N is −2.39 eV, counted from black P (space group Cmce; measured enthalpies usually start from red P or else from white P, which lies higher), so dissolving it gives off heat. That is for the growth of the host that favours the solute most, with a chemical potential, counted from the element at 0 K, of −4.83 eV for N, in equilibrium with solid Sc₃In from the Materials Project. The heat would be −1.80 eV on In and 2.01 eV on Sc, in the growth that favours each. So those differences needn't be site preferences. The P prefers the site of N to that of In by 1.02 eV where the host is grown poorest in N, the site of N to that of In by 0.17 eV where it is poorest in In, and the site of N to that of In by 0.94 eV where it is poorest in Sc. At saturation the heat on N is 0.91 eV, with chemical potentials, counted from the elements at 0 K, of −3.09 eV for P and −4.61 eV for N, in equilibrium with solid Sc₂In from the Materials Project, solid Sc₃P₂ from the Materials Project and solid ScIn from the Materials Project. The higher the heat at saturation, the less dissolves.", "With the P on N, relaxing moves the nearest atoms: 6 Sc by 0.17 Å outwards. The P stays on the site, and as nearest neighbours has 6 Sc at 2.40 Å. By the cell's stress and the host's bulk modulus, each atom of P would swell the crystal by 24.7 Å³, or 140% of a mean atom's volume. For the fixed cell's strain, 0.16 eV has been taken off its energy there. For a large misfit, larger cells changed the heats by up to 0.2 eV in our three tests, and may change them by more. This state has no moments, and no run started with one on the solute.", "On In the P would change the volume by −9.9 Å³, and has 12 Sc at 3.11 Å. On Sc it would change the volume by +6.0 Å³, ends 0.75 Å off the site, and has 1 N at 1.75 Å.", "Its binding energy with a vacancy of N at 4.45 Å is 0.09 eV, so they attract. There the P, which is on N, moves 0.05 Å towards the empty site. With other neighbours it is 0.31 eV for Sc at 2.23 Å. Each is counted from the solute and the vacancy in cells of their own, with every cell corrected for its strain. A lone vacancy takes 0.46 eV on N and 2.12 eV on Sc, in the growth for which the heat of solution is given. A kind that takes over 0.3 eV more than the cheapest is rare, and its binding doesn't count. The binding of 0.09 eV is counted from cells with net moments of 2.2 μB for the pair, 2.0 for the lone vacancy and 0.0 for the lone P, which the real crystal may lack.", "No site between the atoms was calculated. Each cell was relaxed again after the P, or a lone vacancy's neighbour, had been pushed 0.3 Å off its place, so that no symmetry could hold it. That lowered the cell's energy by 0.93 eV for the lone P on Sc, and the results above are for that form. A lower form may still have been missed. Zero-point motion and the entropy of vibrations are left out."]}, "run_times": {"this_property": ["Choice of a supercell: 3 s on 16 vCPUs (AMD EPYC).", "r²SCAN single point, 3 runs (5 atoms, 1,800 k-points): 41 to 53 s each on 4 vCPUs (AMD EPYC), summing to 2.3 min.", "r²SCAN single point, 16 runs: from 41 s (50 atoms, 3×3×3 k-mesh, spin-polarised) to 9.5 min (49 atoms, 180 k-points, spin-polarised) on 16 vCPUs (AMD EPYC), summing to 41 min.", "r²SCAN relaxation in a fixed cell, 24 runs (3×3×3 k-mesh): from 26 s (50 atoms, 4 steps) to 3.0 min (49 atoms, spin-polarised, 5 steps) on 16 vCPUs (AMD EPYC), summing to 27 min.", "Together these used 18 vCPU-hours.", "Its runs, timed or not, include those on the perfect crystal, but not any shared ones behind its elements' energies and its competing phases."]}}